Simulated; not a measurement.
{"property": "capture of carriers at a defect's level", "host": "wurtzite AlN", "formula": "AlN", "space_group": "P6_3mc", "defect": "Ge on a site of Al next to an interstitial H", "symbol": "Ge_Al–H_i", "level": "(+2/+1)", "method": "Every value is calculated by DFT, and not measured, in our plane-wave PAW DFT code. Each is under its method's name: the screened hybrid HSE06; DD-r²SCAN, which is r²SCAN with a share of 1/ε∞ = 0.236 of unscreened exact exchange; the middle-range hybrid HISS; or plain r²SCAN, whose gap is too narrow. The cell has 160 sites, on r²SCAN's lattice, with one mean-value k-point and smooth cutoffs centred on 480 eV (HSE06 and HISS) and 510 eV (DD-r²SCAN and r²SCAN). Each charge's start came from a search of many sites, shapes and spins in r²SCAN and HSE06, on an earlier build. HSE06 relaxed those starts. To find two states that a downhill path joins, one charge's structure is then given the other charge and relaxed. Each method relaxed both states at those spins, and followed each along the line through the minima, with closed shells kept unpolarised. Lower electronic states were searched for at both minima's structures, and not at the other points. The points take a looser SCF tolerance than the default, which moved a test's energy by under 0.2 meV. Where the carrier leaves its orbital on the defect, the difference of the two curves is extended as a straight line. Levels have Kumagai and Oba's correction (Phys. Rev. B 89, 195205), and count from that method's own band edges. The ions beyond the cell are added, as a second vibration that a point charge displaces, to the relaxation energies, Huang–Rhys factors, light, barriers and cross-sections. Cross-sections follow Alkauskas, Yan and Van de Walle (Phys. Rev. B 90, 075202), on each method's anharmonic curves. All take HSE06's electron–phonon coupling with the bands within 26 meV of the edge, uncorrected for the cell's charge, and a point charge's Sommerfeld factor at HSE06's harmonic mean mass. That analysis is by our own code. There is no spin–orbit coupling, dispersion term, vibrational entropy or narrowing of the gap by vibrations.", "lab_check": {"result": "This kind missed most of the marks that were set before it was compared with measurements. Only its levels passed. The figures are HSE06's, mostly for Si, Ge and GaN, and no gate oxide or silicon nitride was checked.", "levels": "Passed in HSE06 and DD-r²SCAN, and missed in the other two. 55 of 57 were found, and missed by 0.13 eV on average (10% of the gap), and by up to 0.67. DD-r²SCAN's missed by 0.13, HISS's by 0.18 and r²SCAN's by 0.28. Differences within a host missed by 0.14 eV, which is 90% of their mean size, though those over 0.2 eV had the right sign in 93% of pairs. The only three in oxides (Ga₂O₃ and ZnO) were all about 0.4 eV too shallow (34 to 71% of their depth). HSE06's gaps of GaN and AlN are 8% too narrow, and the other hybrids' 5 to 16% too wide. Oxides' gaps may be further off.", "relaxation_energies": "Missed. 20 were too large by 0.17 eV on average (53% of the measured mean), as an offset and not a factor, and the other hybrids' were larger still. In GaN about 0.07 eV of that comes from how the measured ones are defined. Changes within a host were good to 28%, and those over 0.1 eV had the right sign in 96% of pairs. Ten phonon energies were 37% too low, largely as they leave out the ions beyond the cell.", "light": "Missed. All 16 energies were too low, by 0.45 eV on average (17%; DD-r²SCAN's missed by 12% and HISS's by 11%) and by up to 1.3 in ZnO, though changes over 0.2 eV within a host all had the right sign. Ten widths in GaN were within 11% on average, but their order was unreliable.", "cross_sections": "Missed badly. 30 of 44 got a value. The 16 that release under three times their relaxation energy were off by a median factor of 10, and by up to 10⁵. The other 14 were off by a median factor of about 6,000, and by up to 10¹⁰ or more, nearly all too low, as were all 7 at attractive centres.", "barriers": "Missed. The cross-sections' own had a value for only 11, which missed by 0.02 eV on average, or as much as their size. Of the 16 classical barriers on the curves, 8 were under 0.1 eV, and the rest were 0.12 to 2.3 eV. So a high barrier or a small cross-section here doesn't show that the real capture is slow."}, "known_error": "A random sample, of 69 levels of 25 defects, was repeated in HSE06 in a cell about twice as large, at one k-point. In gaps over 2 eV the levels moved by 0.3% of the gap on average, the relaxation energies by 1.5% of their mean and the barriers by 5% of theirs. In narrower gaps those were 1.3%, 7% and 27%, the last mostly in a few cases. Cross-sections typically moved under twofold, but at worst by over 10⁵ (in Ge). By the later, fuller set of those repeats, about one in nine distances between the minima, and one in seven Huang–Rhys factors, moved by 10% or more. Searching 26 crossings in all coordinates changed their barriers by about 20% of their mean, and lowered 5 by over 0.1 eV. In a small cell, VASP's HSE06 repeated 172 sums of the two relaxation energies to 0.3% of their mean in the wider gaps, and to 0.5% in the narrower. In one more it ended in another electronic state, and was 55% higher. A barrier that rests on an extended curve is rough. Searching 61 defects again, with three times the random moves, found a lower state at 7 of their 183 stable charges (4%).", "definitions": "Q is the mass-weighted distance along the straight line from the higher charge's minimum (x = 0) to the lower's (x = 1). A charge's relaxation energy is its energy at the other's structure above its own minimum. Its phonon energy is from the cell's curvature along Q about that minimum, and its Huang–Rhys factor counts the phonons in its relaxation. A barrier on the curves is the least classical energy at which the two states meet, with the carrier at its band's edge. Tunnelling or a crossing off the line can make a real activation energy far lower, and a repulsive centre's field adds to it. Marcus's is (released − λ)²/4λ, for the mean relaxation energy λ, where the two are within twofold. A capture is inverted if it releases more than the final charge's relaxation energy. Light's energies are vertical ones, between the level and that band's edge. They're given where they lie in the gap and both charges keep the carrier on the defect, and don't show that it glows. A width is at half height, for a Gaussian. It takes one vibration along the line for all those in the cell, and so is narrower than they would give wherever soft and stiff ones both take part. A cross-section is for direct capture by many phonons alone, into one final structure, and is the coefficient over √(3kT/m), with the density-of-states mass. It leaves out capture through excited or hydrogen-like states, other vibrations, Auger capture and light, so a real one can be far larger. The carrier is taken to be in its band, though many oxides trap holes by themselves. A host's atom between the sites, with an empty site beside it, has sometimes just swung aside by about 1 Å, with its bonds whole. A small v is a vacancy.", "notes_with_values_in_HSE06_unless_they_name_another_method": ["Some of these results are doubtful; see the notes after them."], "band_gap_eV": {"HSE06": 5.59, "DD-r²SCAN": 6.65, "HISS": 6.62, "r²SCAN": 4.91}, "level_above_valence_band_eV": {"HSE06": 3.48, "DD-r²SCAN": 3.95, "HISS": 4.08, "r²SCAN": 2.76}, "distance_between_the_minima_u½Å": {"HSE06": 1.93, "DD-r²SCAN": 1.92, "HISS": 1.91, "r²SCAN": 1.97}, "longest_move_of_an_atom_Å": {"HSE06": 0.98, "DD-r²SCAN": 0.99, "HISS": 0.97, "r²SCAN": 1.04}, "part_of_each_relaxation_energy_from_ions_beyond_the_cell_eV": 0.2, "states": [{"charge": 2, "net_spin_μB": 0, "structure_in_HSE06": "One H lies between the sites, with 1 N at 1.03 Å. One Ge lies on a 4-fold site of Al, with 4 N at 1.86 to 1.88 Å. Those two atoms are 2.74 Å apart.", "relaxation_energy_eV": {"HSE06": 3.65, "DD-r²SCAN": 3.86, "HISS": 4.16, "r²SCAN": 3.29}, "phonon_energy_meV": {"HSE06": 239, "DD-r²SCAN": 250, "HISS": 254, "r²SCAN": 239}, "Huang_Rhys_factor": {"HSE06": 16.0, "DD-r²SCAN": 16.0, "HISS": 17.0, "r²SCAN": 15.0}}, {"charge": 1, "net_spin_μB": 1, "structure_in_HSE06": "One H lies between the sites, with 3 Al at 1.93 to 1.98 Å and 5 N at 2.10 to 2.28 Å. One Ge lies on a 4-fold site of Al, with 4 N at 1.87 Å. Those two atoms are 2.52 Å apart.", "relaxation_is_a_rough_one_from_an_extended_curve_in": "HSE06, DD-r²SCAN, HISS and r²SCAN", "relaxation_energy_eV": {"HSE06": 2.28, "DD-r²SCAN": 2.5, "HISS": 2.49, "r²SCAN": 2.36}, "phonon_energy_meV": {"HSE06": 66, "DD-r²SCAN": 66, "HISS": 68, "r²SCAN": 66}, "Huang_Rhys_factor": {"HSE06": 33.0, "DD-r²SCAN": 36.0, "HISS": 35.0, "r²SCAN": 35.0}}], "electron_capture": {"reaction": "Ge_Al–H_i(+2) + e⁻ → Ge_Al–H_i(+1)", "centre": "attractive", "energy_released_eV": {"HSE06": 2.12, "DD-r²SCAN": 2.7, "HISS": 2.54, "r²SCAN": 2.14}, "barrier_rests_on_an_extended_curve_in": "HSE06, DD-r²SCAN, HISS and r²SCAN", "barrier_on_the_curves_eV": {"HSE06": 0.01, "DD-r²SCAN": 0.01, "HISS": 0.0, "r²SCAN": 0.02}, "Marcus's_barrier_eV": {"HSE06": 0.06, "DD-r²SCAN": 0.02, "HISS": 0.05, "r²SCAN": 0.04}, "absorbed_light_that_frees_the_carrier_eV": {"DD-r²SCAN": 6.56}, "doubts_on_the_cross_section": "A value over 1.4e-13 cm² passes what s-wave scattering allows at 300 K, so it only shows that the capture is very fast.", "direct_multiphonon_cross_section_at_300_K_cm²": {"HSE06": 2e-13, "DD-r²SCAN": 1.7e-13, "HISS": 1.9e-13, "r²SCAN": 1.9e-13}, "its_range_among_the_hybrids_in_decades": 0.1, "in_HSE06": {"coupling_eV_per_u½Å": 0.058, "coupling_taken_at": "Ge_Al–H_i(+1)", "Sommerfeld_factor_at_300_K": 22.0, "coefficient_at_300_K_cm³_per_s": 4.3e-06, "cross_section_cm²": {"150 K": 4.1e-13, "450 K": 1.3e-13}, "its_activation_energy_near_300_K_eV": -0.03}}, "hole_capture": {"reaction": "Ge_Al–H_i(+1) + h⁺ → Ge_Al–H_i(+2)", "centre": "repulsive", "energy_released_eV": {"HSE06": 3.48, "DD-r²SCAN": 3.95, "HISS": 4.08, "r²SCAN": 2.76}, "barrier_on_the_curves_eV": {"HSE06": 0.01, "DD-r²SCAN": 0.0, "HISS": 0.0}, "Marcus's_barrier_eV": {"HSE06": 0.02, "DD-r²SCAN": 0.05, "HISS": 0.04, "r²SCAN": 0.0}, "emitted_light_eV": {"DD-r²SCAN": 0.09}, "no_cross_section": "No usable electron–phonon coupling was obtained."}, "agreement_between_methods": {"the_level_lies": {"in the gap's upper half": "HSE06, DD-r²SCAN, HISS and r²SCAN"}, "the_lower_barrier_on_the_curves_is": {"neither, within 0.05 eV or both too high": "HSE06, DD-r²SCAN and HISS", "the electron's": "r²SCAN"}, "the_electron's_capture_is": {"not inverted": "HSE06 and r²SCAN", "inverted": "DD-r²SCAN and HISS"}, "the_hole's_capture_is": {"not inverted": "HSE06, HISS and r²SCAN", "inverted": "DD-r²SCAN"}, "range_of_λ_among_the_hybrids_as_percent_of_its_mean": 11}, "atoms_in_HSE06": {"orbital_that_takes_the_carrier": "By Löwdin's projections at x = 0.44 and one k-point, which can make like atoms differ, it has 40% on H1 (mostly s) and 21% on N1 (mostly p), and 3% on the half of the atoms that is furthest from the defect.", "bonds_and_near_distances_that_change_most_Å_from_+2_to_+1": ["N1–H1 1.029 → 2.104", "Al6–N1 2.039 → 1.893", "Al1–N1 2.071 → 1.930", "Al2–N1 1.977 → 1.886", "N1–Al3 1.976 → 1.886", "Al1–N9 1.830 → 1.885"], "columns": "atom | place at x = 0, in Å from the defect's middle | move to x = 1, in Å | moments at x = 0 and 1, in μB | Bader charges likewise", "nearest_atoms": ["H1 | -1.10 -0.63 -0.52 | 0.61 0.34 -0.68 | 0.00 0.33 | 0.36 -0.22", "Ge1 | 1.10 0.63 0.52 | 0.00 0.00 0.00 | 0.00 0.01 | 2.12 2.12", "N1 | -1.92 -1.11 -0.12 | -0.11 -0.06 0.05 | 0.00 0.07 | -2.11 -2.43", "N2 | 2.62 1.51 -0.08 | 0.01 0.01 0.00 | 0.00 0.00 | -2.20 -2.21", "N3 | 1.09 0.63 2.39 | 0.01 0.00 0.00 | 0.00 0.00 | -2.21 -2.21", "N4 | -0.45 1.50 -0.08 | 0.02 0.03 0.02 | 0.00 0.05 | -2.20 -2.18", "N5 | 1.08 -1.15 -0.08 | 0.03 0.00 0.02 | 0.00 0.05 | -2.20 -2.18", "Al1 | -2.06 -1.19 -2.18 | 0.04 0.03 0.18 | 0.00 0.05 | 2.48 2.49", "Al2 | -2.07 0.73 0.59 | 0.03 -0.11 -0.06 | 0.00 0.01 | 2.48 2.48", "Al3 | -0.40 -2.16 0.59 | -0.08 0.08 -0.06 | 0.00 0.01 | 2.48 2.48", "N6 | -2.02 0.63 -2.58 | -0.02 0.01 -0.01 | 0.00 0.06 | -2.48 -2.44", "N7 | -0.46 -2.07 -2.58 | 0.00 -0.02 -0.01 | 0.00 0.06 | -2.48 -2.44", "Al4 | -0.46 1.54 -2.04 | 0.00 -0.03 0.01 | 0.00 0.05 | 2.48 2.48", "Al5 | 1.10 -1.17 -2.04 | -0.02 0.01 0.01 | 0.00 0.05 | 2.48 2.49", "Al6 | -3.60 -2.08 0.50 | 0.01 0.01 0.01 | 0.00 0.01 | 2.49 2.48", "N8 | 1.09 0.63 -2.58 | 0.03 0.01 -0.02 | 0.00 0.06 | -2.48 -2.45", "N9 | -3.60 -2.08 -2.59 | 0.03 0.02 0.02 | 0.00 0.00 | -2.48 -2.48"]}, "curves_in_HSE06": {"columns": "x | Q in u½Å | the cell's energy in eV above its own minimum, of Ge_Al–H_i(+2) | of Ge_Al–H_i(+1). Brackets mark a point that the curve leaves out, as one charge's electrons are changing their state there or before it, and a dash one that wasn't obtained.", "points": ["-0.26 | -0.50 | 2.657 | (4.537)", "-0.20 | -0.40 | 1.446 | (3.327)", "-0.15 | -0.28 | 0.633 | (2.512)", "-0.10 | -0.19 | 0.250 | (2.127)", "0.00 | 0.00 | 0.000 | (1.858)", "0.11 | 0.21 | 0.209 | 1.573", "0.22 | 0.43 | 0.666 | 1.226", "0.33 | 0.64 | 1.206 | 0.895", "0.44 | 0.86 | 1.740 | 0.608", "0.56 | 1.07 | 2.222 | 0.380", "0.67 | 1.29 | 2.632 | 0.210", "0.78 | 1.50 | 2.967 | 0.093", "0.89 | 1.72 | 3.234 | 0.024", "1.00 | 1.93 | 3.445 | 0.000", "1.27 | 2.46 | 3.838 | 0.154", "1.53 | 2.96 | 4.218 | 0.617", "1.79 | 3.46 | (4.637) | 1.411", "2.06 | 3.98 | (4.963) | 2.584"]}, "host_crystal": {"primitive_cell_Å": ["3.1071 0.0000 0.0000", "-1.5536 2.6908 0.0000", "0.0000 0.0000 4.9789"], "supercell_matrix": [[-4, 0, 0], [1, -2, 2], [2, 5, 0]], "nearest_image_Å": 12.4, "means_over_directions_in_r²SCAN": {"optical_permittivity": 4.24, "static_permittivity": 8.23, "mean_longitudinal_optical_phonon_meV": 113}, "masses_of_one_band_and_valley_in_HSE06": {"electron": {"density_of_states": 0.3, "harmonic_mean": 0.3}, "hole": {"density_of_states": 1.6, "harmonic_mean": 0.64}}}, "notes_on_the_results": {"notes_with_values_in_HSE06_unless_they_name_another_method": ["This Ge_Al–H_i(+2) lies 0.12 eV above the lowest that was found at that charge, and so is metastable. The level between the two charges' lowest states is at 3.59 eV from the valence band's edge.", "Ge_Al–H_i(+1) is never the lowest charge (a negative U), by at least 0.90 eV: +2 and 0 are equal at 2.69 eV from the valence band's edge.", "In the search for starts this pair at +2 lay above its separated parts at every Fermi level, so there it isn't bound, and would last only while they can't move.", "In HSE06, DD-r²SCAN, HISS and r²SCAN an atom moves by over 0.6 Å, so one straight vibration describes the change only roughly."]}, "run_times": ["HSE06 relaxation and search for lower electronic states in our DFT code, 4 runs (161 atoms): 17 to 22 s each on one H100.", "HSE06 in our DFT code: both charges' relaxations, the points of both curves, and the searches for lower electronic states (161 atoms): 158 s on one H100.", "HSE06 relaxation of the perfect supercell, and band edges in the primitive cell, in our DFT code (160 atoms): 16 s on one H200.", "HSE06 electron–phonon couplings with the band edges in our DFT code (161 atoms): 84 s on one H100.", "DD-r²SCAN in our DFT code: both charges' relaxations, the points of both curves, and the searches for lower electronic states (161 atoms): 164 s on one H100.", "DD-r²SCAN relaxation of the perfect supercell, and band edges in the primitive cell, in our DFT code (160 atoms): 17 s on one H200.", "HISS in our DFT code: both charges' relaxations, the points of both curves, and the searches for lower electronic states (161 atoms): 304 s on one H100.", "HISS relaxation of the perfect supercell, and band edges in the primitive cell, in our DFT code (160 atoms): 34 s on one H200.", "r²SCAN in our DFT code: both charges' relaxations, the points of both curves, and the searches for lower electronic states (161 atoms): 600 s on 32 vCPUs (AMD EPYC 9755).", "r²SCAN relaxation of the perfect supercell, and band edges in the primitive cell, in our DFT code (160 atoms): 12 s on one H200."]}